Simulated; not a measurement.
{"formula": "NaCl", "space_group": "Fm-3m", "property": "the elastic constants, and the bulk, shear and Young's moduli", "method": {"name": "small strains, starting from the crystal as relaxed in r²SCAN", "program": "VASP 6.6.1", "run_in": "r²SCAN", "as_run": ["VASP strained the relaxed crystal, in r²SCAN."], "in_general": "The cell is strained slightly along each independent direction, its atoms are relaxed, and the elastic constants are read from the stresses, in the ground state's own method and magnetic order. The moduli are Hill's means for a dense polycrystal at 0 K. They say how a perfect crystal gives at first, and nothing of when it yields or breaks. Our DFT code, VASP or ABINIT gives the forces and stresses, and our own scripts fit the constants to them. Outside our DFT code they also relax the atoms, and they correct VASP's stress for its cutoff."}, "notes": ["VASP strained the relaxed crystal, in r²SCAN."], "structure": {"cell": {"a": 5.592}, "sites": [["Na", "4a", 0, 0, 0], ["Cl", "4b", 0.5, 0.5, 0.5]], "relaxed_in": "r²SCAN", "starting_structure": "a measured one from the Crystallography Open Database"}, "values": {"bulk_modulus_in_GPa": 29, "shear_modulus_in_GPa": 18, "Young's_modulus_in_GPa": 45}, "notes_on_the_results": {"notes": ["Elastic constants in GPa (atoms relaxed under strains of about 1%): C₁₁ = 62.7, C₁₂ = 11.9, C₄₄ = 14.5.", "A polycrystal, by Hill's mean: bulk modulus 28.9 GPa, shear modulus 18.2 GPa, Young's modulus 45.1 GPa, Poisson's ratio 0.24."]}, "run_times": {"this_calculation": ["The learned potential PET-OMat, finite-difference Hessian to precondition DFT's relaxation, 2 runs (2 atoms): 1 s each on 4 vCPUs (AMD EPYC).", "VASP, r²SCAN relaxation in a fixed cell for the elastic constants, 2 runs (2 atoms, 432 k-points, 1 step): 35 to 48 s each on 4 vCPUs (AMD EPYC).", "Together these used 5.7 vCPU-minutes."]}}